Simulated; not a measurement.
{"formula": "Fr3RhCl6", "space_group": "C2/m", "property": "refractive index and optical absorption", "method": {"name": "r²SCAN+rVV10 by independent particles, moved to HSE06's gap, without excitons, local fields, phonons or spin–orbit coupling", "program": "dft", "known_error": "In our tests on 54 crystals with direct gaps over 1.2 eV, it missed the refractive index measured below the gap by 3% on average, while Abbe numbers were about a quarter too high, and absorption near the edge was often only half the measured."}, "notes": ["If this gap lies between the filled and the empty d levels of Rh, excitations within that shell can absorb light far below it.", "The onsets share the error of HSE06's gap. In our tests on 13 compounds of Ru, Rh or Os without moments, to which it gave under 2.3 eV, HSE06's gap was always wider than the measured one, by 0.35 eV on average.", "Coordinates of k are in the reciprocal axes of the conventional cell.", "The remaining notes are on the crystal's structure and ground state.", "Nearly all the compounds of Fr from which the hull is built are copies of like elements' compounds, so a missing competing phase is likelier than usual.", "In our tests on compounds of Rh, Ir, Pd, Pt or Au with oxygen or a halogen, the gap in r²SCAN+rVV10 was typically 30 to 50% narrower than HSE06's, which may itself be too wide."], "caution": "Some of these results are doubtful; see the notes after them.", "values": {"refractive_index_at_long_wavelengths": 1.78, "electronic_permittivity": 3.18, "refractive_index_at_589_nm": 1.82, "refractive_index_at_589_nm_by_polarisation": {"at 4° from a": 1.82, "along b": 1.82, "nearly perpendicular to the ab plane": 1.83}, "birefringence_at_long_wavelengths": 0.013, "birefringence_at_589_nm": 0.016, "abbe_number": 27, "onset_of_direct_absorption_at_1_per_μm_eV": 3.75, "onset_above_band_gap_eV": 0.17, "onset_of_direct_absorption_at_10_per_μm_eV": 5.0, "direct_absorption_at_589_nm_per_μm": 0, "efficiency_of_an_ideal_solar_cell_0.5_μm_thick_by_direct_absorption_percent": 0.4}, "structure": {"cell": {"a": 13.254, "b": 7.564, "c": 8.145, "beta": 123.23}, "sites": [["Fr", "2a", 0, 0, 0], ["Fr", "4i", 0.2393, 0, 0.7405], ["Rh", "2d", 0, 0.5, 0.5], ["Cl", "4i", 0.2958, 0, 0.24], ["Cl", "8j", 0.0382, 0.2814, 0.3363]], "relaxed_in": "r²SCAN+rVV10", "starting_structure": "a guess, made by putting other elements into another crystal's structure, with its cell estimated from like compounds, by learned potentials and a fit to DFT's volumes"}, "ground_state": {"method": "r²SCAN+rVV10", "program": "dft", "energy_above_hull_meV_per_atom": 36, "magnetic_order": "none"}, "notes_on_the_results": {"notes": ["Every transition is moved up by 1.36 eV, which makes the least direct gap 3.58 eV, as in HSE06. That is also its band gap.", "The transition across r²SCAN+rVV10's least direct gap, at the zone-boundary point k = (1, 0, 0), is forbidden or nearly so: its Kane energy 2|p|²/m is under 0.01 eV. The first transition at that point whose mean Kane energy is 1 eV or more lies 1.48 eV higher.", "The polarisations' onsets lie close together: their spread, from where one reaches 1 per μm to where all do, is 0.04 eV.", "Up to 11 eV, the mean ε₂, smoothed by 0.1 eV, has 5 peaks, of which the lowest in energy and the most prominent are 0.13 at 3.9 eV, 5.0 at 5.2 eV, 5.6 at 6.6 eV and 2.3 at 9.7 eV.", "Spin–orbit coupling, which is left out, narrows the least direct gap by 0.07 eV, and may move the onsets by as much."]}, "run_times": {"this_property": ["HSE06 single point with band energies (10 atoms, 3×3×3 k-mesh, bands at 7 k-points): 16 s on 16 vCPUs (Intel Xeon).", "r²SCAN+rVV10 single point with independent-particle optics, 2 runs (10 atoms, 48 k-points): 68 s (1 k-point for the optics, 26 empty bands) and 10 min (64 empty bands, k·p interpolation between the k-points) on 4 vCPUs (Intel Xeon).", "Together these used 50 vCPU-minutes."]}}